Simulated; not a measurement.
{"material": "amorphous Ti₀.₇Al₀.₃O₁.₈₅ on Si", "family": "amorphous insulators on silicon, germanium and other cubic channels", "design": {"channel": "Si", "host": "Ti", "guest": "Al", "share": 0.3, "nitrogen": 0}, "what": "one cell of amorphous Ti₀.₇Al₀.₃O₁.₈₅", "formula": "Al12Ti28O74", "method": "Quenched from the melt with the learned potential PET-MAD, which also gave the vibrations, and relaxed with its cell in r²SCAN (our DFT code). The gap with vibrations is from one snapshot, so its difference from the gap at rest is noisy. A gap is at Γ. It passes over one filled level for every 20 anions, and up to as many empty ones that are spread over fewer than ten atoms. The number of empty levels that are passed over is 0 in r²SCAN, 0 in HSE06, and in dielectric-dependent PBE0 0 at rest and 2 in the snapshot. So those four gaps may not all end on the same level. With no empty level passed over in each, and the same filled ones, the gaps would be 3.46, 4.68, 5.41 and 4.87 eV. Our DFT code is version 0.2.0, and VASP is version 6.6.1, in our patched build r10. PET-MAD gives forces in two ways, as the gradient of its energy and by a quicker direct prediction, which needn't agree with it. This cell was quenched with the gradient, and the glasses in the method's own check against measurements with the direct forces. The optical permittivity is from r²SCAN in VASP.", "check_against_measurements": {"summary": "This method failed its check, against internal photoemission from one group on 12 channels and photoemission from seven groups on silicon. Between channels, a change in the insulator's conduction edge over the channel's valence edge was 0.68 eV off (root mean square), where 0.5 was allowed and predicting no change gives 0.70. A change of insulator was 0.69 eV off for electrons, against 0.64, and 0.87 for holes, against 0.92. Without silica, both were about twice as far off as predicting no change. Against internal photoemission, the conduction edges of insulators other than silica lay 0.5 eV too low on silicon, on average, and 0.5 eV too high on germanium. Barriers for holes were 0.7 eV too high on average, and Al₂O₃'s and HfO₂'s on silicon 0.9 to 2.3 eV too high. Nine of the alloy channels weren't compared, SiGe among them. The channel's gap, which the barrier for electrons subtracts, is unchecked, as are the density, the permittivity and the bonds.", "properties": {}}, "caveats": ["By our own rule, a cell is partly crystallised if its cations' strongest Bragg peak is over half a perfect crystal's. Glassy ones have 0.15 to 0.4 of it, and some lie between.", "The hybrid's gaps of these glasses can miss those of real films by about 2 eV either way. Silica's is 9.9 eV against a measured 8.9 (Afanas'ev and Stesmans, 2000)."], "quench_ps": 13.8, "partly_crystallised": false, "density_g_cm3": 3.286, "optical_permittivity_zz": 4.064, "gap_ev": {"r2scan": 3.462, "hse06": 4.68, "dielectric_dependent_pbe0": 5.41, "dielectric_dependent_pbe0_with_vibrations": 5.189}, "cations": {"Al": {"anions_around": 4.5, "median_bond_angstrom": 1.808}, "Ti": {"anions_around": 5.393, "median_bond_angstrom": 1.935}}, "largest_force_left_ev_angstrom": 0.022, "structure_from_learned_potential": {"lattice_angstrom": [[11.31, 0.0, 0.0], [0.0, 11.31, 0.0], [0.0, 0.0, 11.31]], "sites_fractional": [["O", 0.5025, 0.0354, 0.4198], ["Al", 0.6608, 0.0704, 0.1617], ["O", 0.5993, 0.6069, 0.1365], ["O", 0.8481, 0.1315, 0.6267], ["Ti", 0.9626, 0.7027, 0.2432], ["O", 0.6889, 0.4617, 0.5723], ["Ti", 0.4381, 0.8112, 0.8726], ["O", 0.2701, 0.4348, 0.3701], ["Ti", 0.6979, 0.6213, 0.5161], ["O", 0.7937, 0.4999, 0.015], ["O", 0.153, 0.7576, 0.5191], ["Ti", 0.3142, 0.2983, 0.4698], ["O", 0.2221, 0.2823, 0.1623], ["Ti", 0.049, 0.2186, 0.8609], ["O", 0.4746, 0.7158, 0.0], ["O", 0.691, 0.0782, 0.8328], ["Ti", 0.1495, 0.6494, 0.6363], ["Ti", 0.3157, 0.4194, 0.2078], ["O", 0.2591, 0.0389, 0.1426], ["Ti", 0.1112, 0.8907, 0.4305], ["O", 0.4654, 0.1994, 0.8479], ["O", 0.9844, 0.9668, 0.5132], ["O", 0.476, 0.6675, 0.7769], ["O", 0.6656, 0.9441, 0.2456], ["O", 0.9338, 0.3061, 0.1297], ["Ti", 0.8017, 0.3444, 0.0337], ["O", 0.7194, 0.3882, 0.1942], ["O", 0.3902, 0.9591, 0.9217], ["Ti", 0.404, 0.5095, 0.7777], ["O", 0.7962, 0.1236, 0.1195], ["O", 0.9938, 0.5944, 0.9516], ["Ti", 0.385, 0.0058, 0.5422], ["O", 0.8344, 0.6967, 0.1358], ["O", 0.9412, 0.8066, 0.3662], ["O", 0.8509, 0.6756, 0.5396], ["O", 0.0546, 0.1455, 0.2432], ["O", 0.8957, 0.7882, 0.904], ["Al", 0.0941, 0.3952, 0.6307], ["Ti", 0.3376, 0.2067, 0.7298], ["O", 0.6845, 0.7159, 0.6807], ["O", 0.9939, 0.3327, 0.5253], ["Ti", 0.5949, 0.3429, 0.584], ["Ti", 0.2038, 0.6558, 0.1289], ["O", 0.0859, 0.3494, 0.966], ["Al", 0.1227, 0.5091, 0.3749], ["Al", 0.9051, 0.1709, 0.2101], ["Ti", 0.0569, 0.7603, 0.9152], ["O", 0.4649, 0.3733, 0.7067], ["O", 0.1014, 0.5059, 0.7472], ["O", 0.0353, 0.289, 0.7327], ["O", 0.1529, 0.9049, 0.9569], ["Al", 0.5212, 0.1929, 0.3864], ["O", 0.112, 0.9664, 0.7158], ["O", 0.121, 0.635, 0.2826], ["Ti", 0.459, 0.707, 0.1758], ["Al", 0.1879, 0.8995, 0.1239], ["O", 0.4535, 0.3789, 0.1552], ["O", 0.8701, 0.1838, 0.3654], ["O", 0.9458, 0.0875, 0.8218], ["Al", 0.5901, 0.3145, 0.1517], ["Al", 0.5887, 0.6029, 0.9777], ["O", 0.6837, 0.5683, 0.3599], ["Ti", 0.8408, 0.8332, 0.4984], ["Ti", 0.2244, 0.1423, 0.2511], ["O", 0.6509, 0.211, 0.4922], ["O", 0.3664, 0.2025, 0.3314], ["O", 0.3536, 0.0411, 0.7105], ["O", 0.8495, 0.8798, 0.6813], ["O", 0.2021, 0.6514, 0.9592], ["O", 0.2935, 0.4557, 0.8675], ["O", 0.3524, 0.5864, 0.2022], ["O", 0.3108, 0.823, 0.7656], ["Ti", 0.4337, 0.7137, 0.6221], ["Al", 0.0833, 0.357, 0.1331], ["O", 0.5912, 0.1881, 0.243], ["O", 0.1051, 0.5251, 0.5285], ["O", 0.0722, 0.7661, 0.1103], ["O", 0.6906, 0.7784, 0.444], ["O", 0.4599, 0.8639, 0.5643], ["Ti", 0.1292, 0.5042, 0.9073], ["O", 0.176, 0.2071, 0.4249], ["Al", 0.7818, 0.126, 0.4835], ["Al", 0.5657, 0.3271, 0.8564], ["O", 0.9028, 0.5633, 0.289], ["Ti", 0.5369, 0.0461, 0.8944], ["O", 0.6719, 0.2928, 0.7409], ["Ti", 0.6015, 0.9025, 0.3788], ["O", 0.2423, 0.3258, 0.6227], ["O", 0.8636, 0.278, 0.8976], ["O", 0.5828, 0.882, 0.8315], ["O", 0.2099, 0.1589, 0.8297], ["Ti", 0.9567, 0.9994, 0.6765], ["O", 0.5219, 0.6267, 0.5367], ["O", 0.4969, 0.7911, 0.2996], ["Ti", 0.7336, 0.7996, 0.7928], ["O", 0.4833, 0.344, 0.4542], ["O", 0.3037, 0.7886, 0.1368], ["O", 0.3971, 0.1795, 0.5688], ["O", 0.1355, 0.9097, 0.2784], ["Ti", 0.7939, 0.1811, 0.7801], ["O", 0.179, 0.4856, 0.1129], ["O", 0.3071, 0.6011, 0.6523], ["Al", 0.8465, 0.6513, 0.9841], ["O", 0.2471, 0.9772, 0.4772], ["O", 0.5347, 0.4798, 0.8954], ["Ti", 0.0242, 0.2585, 0.3966], ["O", 0.0565, 0.3875, 0.2982], ["O", 0.7065, 0.6804, 0.9125], ["O", 0.0841, 0.7334, 0.7612], ["Ti", 0.2351, 0.9627, 0.8155], ["O", 0.7426, 0.9783, 0.4656], ["O", 0.5686, 0.0489, 0.0412], ["Ti", 0.7481, 0.551, 0.2208], ["O", 0.6375, 0.2959, 0.0004]]}, "structure_after_r2scan": {"lattice_angstrom": [[11.188, 0.043, -0.06], [0.043, 11.655, -0.163], [-0.06, -0.163, 11.04]], "sites_fractional": [["O", 0.5074, 0.0362, 0.4328], ["Al", 0.6565, 0.0621, 0.1563], ["O", 0.5998, 0.6022, 0.1405], ["O", 0.852, 0.1265, 0.6231], ["Ti", 0.9653, 0.7133, 0.2397], ["O", 0.6906, 0.4687, 0.571], ["Ti", 0.4489, 0.8108, 0.8788], ["O", 0.2854, 0.4188, 0.3668], ["Ti", 0.7005, 0.6264, 0.5245], ["O", 0.8047, 0.503, 0.0219], ["O", 0.162, 0.7556, 0.5178], ["Ti", 0.315, 0.297, 0.4664], ["O", 0.2255, 0.2812, 0.1515], ["Ti", 0.043, 0.2289, 0.8514], ["O", 0.4781, 0.7178, 0.0071], ["O", 0.6736, 0.0833, 0.8102], ["Ti", 0.1437, 0.645, 0.629], ["Ti", 0.3158, 0.4195, 0.2065], ["O", 0.2655, 0.0301, 0.1431], ["Ti", 0.1204, 0.8914, 0.4416], ["O", 0.4624, 0.2151, 0.8519], ["O", 0.9855, 0.9605, 0.5194], ["O", 0.4743, 0.6697, 0.7766], ["O", 0.6326, 0.9382, 0.2345], ["O", 0.9339, 0.287, 0.1209], ["Ti", 0.8056, 0.3519, 0.0317], ["O", 0.7257, 0.3902, 0.1996], ["O", 0.3912, 0.9509, 0.9338], ["Ti", 0.4043, 0.5133, 0.7715], ["O", 0.8014, 0.0843, 0.1177], ["O", 0.9958, 0.6002, 0.9499], ["Ti", 0.3915, 0.008, 0.5588], ["O", 0.8317, 0.6937, 0.1424], ["O", 0.9406, 0.8113, 0.3639], ["O", 0.8575, 0.6811, 0.5374], ["O", 0.0613, 0.139, 0.2297], ["O", 0.8944, 0.7858, 0.9083], ["Al", 0.0875, 0.3992, 0.6225], ["Ti", 0.3342, 0.2198, 0.733], ["O", 0.6939, 0.7105, 0.6887], ["O", 0.9855, 0.3406, 0.5097], ["Ti", 0.6042, 0.3458, 0.5825], ["Ti", 0.2044, 0.6489, 0.1349], ["O", 0.076, 0.359, 0.9576], ["Al", 0.0465, 0.5196, 0.3642], ["Al", 0.9094, 0.1523, 0.1966], ["Ti", 0.0609, 0.7578, 0.9157], ["O", 0.4668, 0.3797, 0.7011], ["O", 0.0973, 0.5086, 0.7423], ["O", 0.0229, 0.2952, 0.7205], ["O", 0.1583, 0.8952, 0.9609], ["Al", 0.5268, 0.1862, 0.388], ["O", 0.114, 0.9696, 0.7262], ["O", 0.1152, 0.632, 0.282], ["Ti", 0.4573, 0.7039, 0.186], ["Al", 0.1941, 0.894, 0.1302], ["O", 0.4585, 0.3749, 0.1639], ["O", 0.8768, 0.173, 0.3571], ["O", 0.9419, 0.0961, 0.8253], ["Al", 0.5963, 0.3119, 0.1579], ["Al", 0.5874, 0.605, 0.9794], ["O", 0.6831, 0.5744, 0.3629], ["Ti", 0.84, 0.8348, 0.5012], ["Ti", 0.2312, 0.1451, 0.2411], ["O", 0.6604, 0.2103, 0.4919], ["O", 0.3714, 0.1891, 0.3321], ["O", 0.3698, 0.0454, 0.7339], ["O", 0.8451, 0.8837, 0.6861], ["O", 0.204, 0.6513, 0.9603], ["O", 0.2943, 0.4578, 0.8625], ["O", 0.3522, 0.5829, 0.2022], ["O", 0.3157, 0.8235, 0.7635], ["Ti", 0.424, 0.7176, 0.6197], ["Al", 0.084, 0.3526, 0.1243], ["O", 0.602, 0.1855, 0.2433], ["O", 0.0896, 0.5274, 0.5184], ["O", 0.0728, 0.7679, 0.1145], ["O", 0.6877, 0.7823, 0.455], ["O", 0.4622, 0.8652, 0.5713], ["Ti", 0.1314, 0.5064, 0.9063], ["O", 0.175, 0.2062, 0.4179], ["Al", 0.7872, 0.1206, 0.4755], ["Al", 0.5655, 0.3346, 0.8579], ["O", 0.9087, 0.5677, 0.2999], ["Ti", 0.5226, 0.0545, 0.8802], ["O", 0.6719, 0.2983, 0.7397], ["Ti", 0.5965, 0.9026, 0.3828], ["O", 0.238, 0.3334, 0.6183], ["O", 0.8559, 0.2824, 0.8903], ["O", 0.5891, 0.8819, 0.8382], ["O", 0.204, 0.1787, 0.8236], ["Ti", 0.9578, 0.9981, 0.6839], ["O", 0.522, 0.6342, 0.5393], ["O", 0.4913, 0.7811, 0.3184], ["Ti", 0.7397, 0.7989, 0.8027], ["O", 0.4875, 0.3316, 0.4567], ["O", 0.3046, 0.7815, 0.1474], ["O", 0.3889, 0.1779, 0.5777], ["O", 0.1434, 0.9066, 0.287], ["Ti", 0.7872, 0.1797, 0.7735], ["O", 0.1756, 0.4846, 0.1061], ["O", 0.3029, 0.5998, 0.6498], ["Al", 0.8483, 0.6506, 0.9854], ["O", 0.249, 0.979, 0.4984], ["O", 0.5355, 0.4841, 0.8952], ["Ti", 0.0248, 0.2574, 0.3848], ["O", 0.0568, 0.3851, 0.287], ["O", 0.7065, 0.6783, 0.9183], ["O", 0.0834, 0.734, 0.7569], ["Ti", 0.2451, 0.9531, 0.8218], ["O", 0.7461, 0.9772, 0.452], ["O", 0.564, 0.0707, 0.0283], ["Ti", 0.7472, 0.5509, 0.223], ["O", 0.6425, 0.3031, 0.0015]]}, "run_times": ["r²SCAN and HSE06 on the channel's crystal in our DFT code (8 atoms): 26 s on 16 vCPUs (Intel Xeon).", "melt and quench of the insulator on the channel with PET-MAD, 10 runs (218 atoms): 627 to 1,210 s each on 16 vCPUs (AMD EPYC, Intel Xeon).", "r²SCAN relaxation of the stack in our DFT code, 10 runs (218 atoms): 109 to 394 s each on 16 vCPUs (AMD EPYC, Intel Xeon).", "melt, quench and vibrations of the glass with PET-MAD, on its energy's gradient, 6 runs (114 atoms): 4,438 to 4,756 s each on 4 vCPUs (AMD EPYC).", "r²SCAN relaxation of the glass in our DFT code, 6 runs (114 atoms): 216 to 550 s each on 16 vCPUs (AMD EPYC, Intel Xeon).", "levels of the glass in our DFT code, once with HSE06 and twice with dielectric-dependent PBE0, 6 runs (114 atoms): 362 to 529 s each on 16 vCPUs (AMD EPYC, Intel Xeon)."]}